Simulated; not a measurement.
{"formula": "TiMnGe", "space_group": "Pnma", "property": "magnetic ground state among collinear orders", "method": {"name": "r²SCAN", "program": "dft", "known_error": "On metals of V to Ni other than oxides and halides in our tests, it told rightly whether a magnet has a net moment or is an antiferromagnet in 82 of 96, made strong magnets' net moments 14% too large on average, and gave moments to 13 of 22 that have no magnetic order. Its competing phases and elements may have used any of our builds. Put on one zero, their energies agreed within 0.13 meV per atom in nine of ten, but about one magnetic run in fifty ended in another state."}, "notes": ["The moments are spins alone, and a site's is that within a sphere whose radius is about 0.4 of its atom's shortest bond.", "Plain r²SCAN's moments in the antiferromagnetic metals that we tested were about right where the measured ones are large, but 1 to 2 μB too high where those are about 2 μB or less. Plain r²SCAN also gives moments, small or large, to many metals that have no magnetic order.", "r²SCAN's large moments on Mn made several metals' volumes over 5% too large in our tests."], "caution": "Some of these results are doubtful; see the notes after them.", "structure": {"cell": {"a": 6.311, "b": 3.754, "c": 7.657}, "sites": [["Ti", "4c", 0.0349, 0.25, 0.1787], ["Mn", "4c", 0.1439, 0.25, 0.5597], ["Ge", "4c", 0.2546, 0.25, 0.8689]], "relaxed_in": "r²SCAN", "starting_structure": "a calculated one from the Open Quantum Materials Database"}, "values": {"magnetic_order": "antiferromagnetic", "kind_of_order_is_decided_in_this_method": true, "net_moment_μB_per_formula_unit": 0.0, "site_moments_μB": {"Ti": [0.43, -0.43], "Mn": [3.25, -3.25]}, "list_of_orders": [{"order": "the ground state's order (spins opposed in all of the Mn–Mn pairs at 2.70 Å and none at 4.35 Å)", "energy_meV_per_magnetic_atom": -13.9}, {"order": "parallel spins", "energy_meV_per_magnetic_atom": 0}, {"order": "spins opposed in none of the Mn–Mn pairs at 2.70 Å and half at 4.35 Å", "energy_meV_per_magnetic_atom": 11.0}, {"order": "spins opposed in half of the Mn–Mn pairs at 2.70 Å and half at 4.35 Å", "energy_meV_per_magnetic_atom": 37}]}, "ground_state": {"method": "r²SCAN", "program": "dft", "energy_above_hull_meV_per_atom": 30}, "notes_on_the_results": {"notes": ["By their coarse meshes of k-points, the list's energies can be several meV off.", "The crystal lies 30 meV per atom above another structure of this formula, one from the Materials Project in space group P-62m.", "Spins are opposed in all of the Mn–Mn pairs at 2.77 Å and in none at 3.75 Å. The spins form alternating (010) layers, 1.9 Å apart.", "This is the lowest state found from 18 collinear starts. The list's distances and energies, per Mn, are from rougher runs with fewer k-points, on the structure relaxed from parallel spins. With the two compared states relaxed and with the full k-points, this state lies 48 meV per Mn below parallel spins. The list leaves out further states, from +58 up.", "This order ends lower than in the list, after a relaxation that strains the crystal by up to 2.7% and shifts atoms by up to 0.07 Å."]}}